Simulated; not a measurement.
{"formula": "TlLuS2", "space_group": "P6_3/mmc", "property": "band gap", "method": {"name": "HSE06, without phonons or spin–orbit coupling, but for the values that name the coupling", "program": "dft", "known_error": "In our tests on 56 compounds of Tl, Pb or Bi, HSE06 without spin–orbit coupling missed the measured gap by 0.5 eV on average, and was usually too wide."}, "notes": ["The change that spin–orbit coupling makes to the gap is from HSE06 made self-consistent with it.", "In our tests on 16 gaps under 4 eV, HSE06 with the coupling was 0.2 eV narrower than measured on average, and it can be 1 eV narrower in an ionic crystal."], "structure": {"cell": {"a": 3.889, "c": 14.977}, "sites": [["Tl", "2c", "1/3", "2/3", 0.25], ["Lu", "2a", 0, 0, 0], ["S", "4f", "1/3", "2/3", 0.5981]], "relaxed_in": "r²SCAN+rVV10", "starting_structure": "a calculated one from the Alexandria database"}, "values": {"band_gap_eV": 1.72, "gap_type": "indirect", "valence_top_at": "Γ", "conduction_bottom_at": "K", "least_direct_gap_eV": 3.03, "least_direct_gap_at": "M", "band_gap_with_spin_orbit_eV": 1.5, "least_direct_gap_with_spin_orbit_eV": 2.88}, "ground_state": {"method": "r²SCAN+rVV10", "program": "dft", "energy_above_hull_meV_per_atom": 0, "band_gap_eV": 1.34, "band_gap_with_spin_orbit_eV": 1.12, "magnetic_order": "none"}, "run_times": {"this_property": ["HSE06 single point with band energies, 2 runs (8 atoms): 12 s (50 k-points, bands at 2 k-points) and 25 s (98 k-points, bands at 4 k-points) on 16 vCPUs (Intel Xeon).", "HSE06+SOC single point with band energies (8 atoms, 50 k-points, bands at 2 k-points): 2.5 min on 16 vCPUs (Intel Xeon).", "Together these used 50 vCPU-minutes."]}}